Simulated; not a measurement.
{"fragment": "RuCl(CO)", "formula": "RuCOCl", "face": "Ru(0001)", "about": "Part of a network of reactions for the thermal atomic layer deposition of Ru on itself. The slab was cut from the crystal at rev-vdW-DF2's lattice (a = 2.711, c = 4.276 Å), and is 6.4 Å thick, with its lowest 50% of atoms held. In rev-vdW-DF2's tests of this slab with Cl, CO and an adatom, a finer k-mesh than the energies' moved an energy of adsorption by up to 0.01 eV (0.5%), a wider cell (where the site was the same) by 0.01 eV (0.6%), and more held layers by 0.07 eV (3.3%), where the percentages are of those energies' mean size.", "method": "Plane-wave PAW DFT. rev-vdW-DF2 made the structures and vibrations, from starts that learned potentials proposed, and r²SCAN+rVV10, optB88-vdW and RPBE are single points on those structures. optB88-vdW is close kin to rev-vdW-DF2, so their agreement shows little, and RPBE has no dispersion, so it binds large fragments too weakly. A star marks what is adsorbed. Each fragment is alone in its cell on a clean face, where a film that grows is crowded and rough. Energies are electronic, with no zero-point energy unless they say so. The slab is Ru64, with its lowest 32 atoms held, in a cell of 1.02 nm² by 22.5 Å, with a dipole correction. Its k-mesh is 2×2 shifted for structures and 3×3 shifted for energies, which are extrapolated from a Gaussian smearing of 0.2 eV. Each energy had a search for lower electronic states. rev-vdW-DF2's also tested for a magnet, and the other methods have spin only where it found one. Free molecules and solids were relaxed in rev-vdW-DF2 too, in cells and meshes of their own, and each method has one cutoff for them and the slab. Atoms count as bonded within 1.22 times the sum of their covalent radii plus 0.1 Å, and hollows of different stacking aren't told apart. Wavenumbers are with the slab held still, so by the reduced mass the stretch of a bond to one of its atoms is too low, by up to about half where that atom is much the lighter.", "search": "The learned potential PET-MAD relaxed 112 starts, which were made by docking it at random sites. It then tried 64 changes to the lowest. Another learned potential relaxed 144 more starts. DFT relaxed 5 of the proposed structures.", "known_errors": ["Against 9 binding energies of H, O and small molecules on Ru, Rh and Ir, derived from measurements, the mean absolute error was 0.33 eV (29% of the mean size) in rev-vdW-DF2, 0.49 (43%) in r²SCAN+rVV10, 0.33 (29%) in optB88-vdW and 0.29 (25%) in RPBE. In rev-vdW-DF2, all of them were too strong. RPBE's error is mostly that of NH₃ and two alkanes, which it binds too weakly or not at all. In rev-vdW-DF2, 7 differences between them of over 0.2 eV (0.61 on average) were 25% off, and 100% had the right sign. So rev-vdW-DF2 missed our pass mark (0.2 eV and 25%, with differences under 50% off and 85% right in sign). Trends between faces are barely tested. No measured case had a halogen, a precursor or a large ligand, or was on Mo or a compound.", "In all 26 whole reactions that were checked against tabulated enthalpies (of metal halides, carbonyls and RuO₄), all four methods put the way from the gaseous precursor to the film too far uphill, by a mean 1.6 to 1.9 eV a molecule (47% to 57% of the mean size). Their spread doesn't show this error, and how it's shared among the steps is unknown.", "A random 75 early fragments were searched again, about three times as hard and from another seed. In rev-vdW-DF2 that found a state over 0.1 eV lower (3% of a mean formation energy) in 6 of them, by at most 0.8 eV. The larger ones among them had had about 50 to 65 starts on PET-MAD, where later ones have 112."], "first_starts_that_became_something_else_on_PET-MAD": {"RuCl* + CO*": 1, "Ru(CO)* + Cl*": 1}, "formation_energy_eV": {"reaction": "Ru(solid) + CH4(g) + H2O(g) + HCl(g) → RuCl(CO)* + 3.5 H2(g)", "rev-vdW-DF2": 0.39, "r²SCAN+rVV10": 0.39, "optB88-vdW": 0.21, "RPBE": 1.13, "range": "0.92 eV, 174% of their mean size (0.18 eV without RPBE)", "signs": "agree"}, "in_rev-vdW-DF2": {"bonded": "Ru to 3 Ru; C to 1 Ru; Cl to 1 Ru", "bonds_to_the_slab_Å": {"Ru1–Ru(s)": [2.4, 2.4, 2.7], "C2–Ru(s)": [2.03], "Cl4–Ru(s)": [2.48]}, "own_bonds_Å": {"Ru1–C2": 2.01, "C2–O3": 1.19, "Ru1–Cl4": 2.37}, "bader_charge_e": -0.54, "bader_charges_e": {"Ru1": 0.33, "C2": 0.68, "O3": -1.08, "Cl4": -0.47}, "work_function_eV": {"clean": 5.3, "with_it": 5.46}, "d_band_centre_of_the_bonded_atoms_when_clean_eV": -1.46, "largest_move_of_a_slab_atom_Å": 0.12, "wavenumbers_cm-1": "47 78 88 112 162 178 204 269 384 417 419 1769", "poses_and_their_eV_above_it_on_the_structures_mesh": [["Ru to 3 Ru; C to 1 Ru; Cl to 1 Ru", 0.0], ["Ru to 3 Ru; C to 1 Ru; Cl to 1 Ru", 0.03], ["Ru to 3 Ru; C to 2 Ru; O to 1 Ru; Cl to 1 Ru", 0.17], ["Ru to 4 Ru; C to 1 Ru; Cl to 1 Ru", 0.21], ["Ru to 3 Ru; C to 1 Ru; Cl to 1 Ru", 0.21]], "structure_Å": "Ru1 0.00 0.00 1.89; C2 0.00 2.00 2.14; O3 -0.01 2.68 3.12; Cl4 0.01 -2.29 2.50; Ru(s) -1.46 -0.41 0.03; Ru(s) 0.01 2.03 0.11; Ru(s) 1.47 -0.40 0.03; Ru(s) 0.00 -2.74 0.06"}, "run_times": ["a search for a fragment's poses with the learned potential PET-MAD (68 atoms): 473 s on 16 vCPUs (AMD EPYC).", "relaxations with a learned potential, and not DFT (68 atoms): 21 s on one shared H100.", "rev-vdW-DF2 relaxation of a slab, 6 runs (64 to 68 atoms): 29 to 185 s each on 16 vCPUs (AMD EPYC).", "rev-vdW-DF2 single point on a slab, with a search for lower electronic states, 3 runs (64 to 68 atoms): 16 to 310 s each on 16 vCPUs (AMD EPYC).", "r²SCAN+rVV10 single point on a slab, with a search for lower electronic states, 2 runs (64 to 68 atoms): 130 to 186 s each on 16 vCPUs (AMD EPYC).", "optB88-vdW single point on a slab, with a search for lower electronic states, 2 runs (64 to 68 atoms): 32 to 49 s each on 16 vCPUs (AMD EPYC).", "RPBE single point on a slab, with a search for lower electronic states, 2 runs (64 to 68 atoms): 24 to 44 s each on 16 vCPUs (AMD EPYC).", "rev-vdW-DF2 force constants of an adsorbate by finite differences in the DFT code (68 atoms): 320 s on 16 vCPUs (AMD EPYC)."]}